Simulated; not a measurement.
{"formula": "BaAg9Zn3", "space_group": "C2/m", "property": "orbital make-up of the electronic states", "method": {"name": "r²SCAN, with Löwdin's projections of the states", "program": "our DFT code", "known_error": "In our tests on 61 crystals, our DFT code and VASP agreed within 0.05 eV on a centre and 1 point on a share nine times in ten, but another choice of orbitals often changes a share by 10 to 60% of itself, and typically moves a centre by 0.1 eV, or by 0.3 for an early metal's d and 0.7 for a metal's p."}, "notes": ["Our DFT code projects the states on free atoms' orbitals, made orthogonal by Löwdin's method, and our own script averages over energy, so counts and shares are approximate.", "A shell's centre is the mean energy of the middle 80% of its filled states, over all its element's atoms, and its marks are the means around their 10% and 90% points. Its count includes its share of the bonds, so a formally empty shell has one too.", "In our tests against measurement (in arXiv:1505.05245 and arXiv:2007.11150), r²SCAN put the d states of Zn and Cd 1.6 to 3.2 eV too high.", "Energies are from the Fermi level, and states are counted down to −12 eV, or −17 for Ba 5p and Zn 3d. A shell may have gaps between its marks, so its centre is a mean and needn't be a level. Weight in a distant band can pull a mark far out, and the centre too.", "Densities of states are of both spins, and are converged to about 5%, except beside narrow peaks and in dips. Those at the Fermi level are averaged over about 0.1 eV, so beside a steep edge they take in its tail.", "The empty d shell of Ba is projected on for the shares, and not for the counts.", "The d shell of Ba is wide enough to take in part of the neighbours' states, so its weight at the Fermi level can be too high.", "These states are calculated without spin–orbit coupling, which would split Ba 5p."], "caution": "Some of these results are doubtful; see the notes after them.", "values": {"filled_shells": {"Ba 5p": {"electrons_per_atom": 6.0, "centre_eV": -13.73, "lower_mark_eV": -13.8, "upper_mark_eV": -13.2}, "Ag 4d": {"electrons_per_atom": 9.9, "centre_eV": -4.97, "lower_mark_eV": -6.1, "upper_mark_eV": -3.9}, "Zn 3d": {"electrons_per_atom": 10.0, "centre_eV": -7.65, "lower_mark_eV": -7.9, "upper_mark_eV": -6.9}}, "states_at_the_fermi_level_per_eV_per_atom": 0.34, "mean_states_per_eV_per_atom_in_ranges_from_the_fermi_level": {"−1.5 to 0 eV": 0.28, "−0.3 to 0 eV": 0.32, "0 to 0.3 eV": 0.35, "0 to 1.5 eV": 0.35}, "shares_at_the_fermi_level_percent": {"Ba 5d": 18, "Ag 4d": 8, "the rest": 73}, "states_at_the_fermi_level_per_eV_per_atom_of_its_element": {"Ba 5d": 0.8, "Ag 4d": 0.041, "Zn 3d": 0.007}}, "structure": {"cell": {"a": 5.325, "b": 13.881, "c": 6.986, "beta": 108.92}, "sites": [["Ba", "2a", 0, 0, 0], ["Ag", "2c", 0, 0, 0.5], ["Ag", "8j", 0.0951, 0.383, 0.2287], ["Ag", "8j", 0.1484, 0.1801, 0.3479], ["Zn", "2d", 0, 0.5, 0.5], ["Zn", "4e", 0.25, 0.25, 0]], "relaxed_in": "r²SCAN", "starting_structure": "a calculated one from the Alexandria database"}, "ground_state": {"method": "r²SCAN", "program": "our DFT code", "energy_above_hull_meV_per_atom": 17, "magnetic_order": "none"}, "notes_on_the_results": {"notes": ["Within 1.5 eV of the Fermi level the density of states, per eV and atom and averaged over about 0.1 eV, is highest (0.40) at +1.05 eV. Within 1.5 eV of the Fermi level it is lowest (0.25) at the lower end of that range.", "The rest of the states lies in shells that aren't named, such as most elements' outer s, or in no orbital, as between the atoms. At the Fermi level it is so large that the named shells are a poor description. Most metals' empty p shells aren't projected on, so their neighbours' counts and shares take in part of that weight."]}, "run_times": {"this_property": ["Our DFT code, r²SCAN single point with density of states, 2 runs (13 atoms, 384 k-points, 1,960-point k-mesh for the density of states): 93 s to 1.7 min each on 16 vCPUs (AMD EPYC).", "Of these, the runs added for the analysis of the shells (methods run: r²SCAN) used 27 vCPU-minutes.", "Of these, the runs added for the analysis of the Fermi level (methods run: r²SCAN) used 25 vCPU-minutes.", "A calculation may also rest on runs that weren't added for it."]}}